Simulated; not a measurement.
{"material": "TiN(001) on TaN-ended Ta₂N(−12−11) (ε-Fe₂N structure)", "family": "metal films on conducting carbides and nitrides", "design": {"metal": "TiN(001)", "substrate": "Ta2N(-12-11):TaN"}, "interface": "TiN(001) on TaN-ended Ta₂N(−12−11) (ε-Fe₂N structure)", "metal_structure": "rock salt", "model": "A clean film on a clean face, at 0 K. It is strained to a common cell with at least six of its atoms to a layer, and never to a smaller one or a multiple of that, even where the two lattices match, so it usually meets the face at many different sites. The work of adhesion is the work to part them, or twice the metal's surface energy if that is less. The contact angle follows from it by the Young–Dupré equation.", "method": "r²SCAN+rVV10 with PAW at 450 eV, in the DFT code. The learned potential PET-MAD searched for the face's reconstruction and the film's placing, and DFT relaxed the lowest that it found, with the ceramic's lower half held and the film's outer layers rigid. There is no dipole correction. Each material's crystal and surface energy, and an insulator's band edges, were calculated once beforehand, and aren't among this design's timed runs.", "check_against_measurements": {"summary": "The work of adhesion was compared with published wetting, mostly read at second hand (Samsonov 1980, Xiao 1996, Nicholas 1998, Frage 2002, and others). Nearly all is of liquid drops, whose works were divided by 0.78, the median ratio of the liquids' measured tensions to the calculated surface energies. Only six pairs on these crystals were scored, too few for a verdict. Changes between Ag, Cu, Co and Ni on TiN were 0.89 J/m² off, against 1.68 for predicting none. The one change of substrate was 2.7 J/m² off, against a single doubtful angle for Co on ZrN, so the least change is supported only for a change of metal. On TiN and TiC, Ag, Cu, Co and Sn came out 0.5 to 1.2 J/m² too high. Pairs that reacted in the laboratory or were disputed were left out, though some are allowed here, such as Co on TiC. The angle was not scored, and the height is unchecked. Those six are all on the rock salt structure. Two that were found later, Cu on Mo₂C and Ag on Ti₂SnC, were missed by 0.1 and 0.2 J/m². The second was calculated to wet fully, so its value is just twice silver's surface energy. The other structures are unchecked, as are films of Sb, Bi and compounds.", "properties": {"work of adhesion": {"bar": "missed, with an error in a change of 1.30 J/m² where at most 0.45 was allowed, on 4 independent changes where 8 were needed", "least_change_taken_as_resolved": "1.5 J/m²"}}}, "warnings": ["This face's ending names its highest atoms, or an ionic crystal's highest cation, which needn't make up its whole outer plane.", "The film is perfectly ordered, and none of its elements is let gather at a face. Its contact angle is only formal."], "work_of_adhesion_J_per_m2": 3.26, "work_to_part_J_per_m2": 3.26, "work_to_part_before_sides_relax_J_per_m2": 4.47, "work_to_part_by_PET_MAD_J_per_m2": 2.79, "given_back_as_sides_relax_J_per_m2": {"film": 0.4, "ceramic": 0.81}, "contact_angle_degrees": 34, "metal_surface_energy_J_per_m2": 1.78, "ceramic_surface_energy_mean_of_both_faces_J_per_m2": 2.78, "first_layer_above_highest_ceramic_atom_angstrom": 2.07, "first_layer_to_nearest_ceramic_atom": {"N–Ta": {"least_angstrom": 2.15, "mean_angstrom": 2.25, "film_atoms": 12, "film_atoms_near_the_least": 12, "near_means_within_angstrom": 0.35}, "N–N": {"least_angstrom": 2.8, "mean_angstrom": 2.98, "film_atoms": 12, "film_atoms_near_the_least": 8, "near_means_within_angstrom": 0.35}, "Ti–Ta": {"least_angstrom": 2.75, "mean_angstrom": 2.83, "film_atoms": 12, "film_atoms_near_the_least": 12, "near_means_within_angstrom": 0.35}, "Ti–N": {"least_angstrom": 2.14, "mean_angstrom": 3.1, "film_atoms": 12, "film_atoms_near_the_least": 4, "near_means_within_angstrom": 0.35}}, "in_the_top_angstrom_of_a_cell_of_the_bare_face": "2 N and 6 Ta", "area_angstrom2": 102.1, "film_principal_strains": [0.0201, -0.0655], "angle_as_laid_between_film_shortest_in_plane_bond_and_face_shortest_repeat_degrees": 8.2, "k_mesh": [3, 2, 1], "crystals": ["Ta₂N is indexed in P-31m, with a = 5.279 Å, c = 4.921 Å, as DFT relaxed it. It started from the Materials Project's entry mp-1079438, which PET-MAD relaxed first."], "structure_relaxed_by_PET_MAD": {"cell_angstrom": [[5.792, 7.075, 0.0], [-8.641, 7.075, 0.0], [0.0, 0.0, 27.608]], "elements": ["Ta", "Ta", "Ta", "Ta", "Ta", "Ta", "N", "N", "N", "N", "Ta", "Ta", "Ta", "Ta", "Ta", "Ta", "N", "N", "Ta", "Ta", "Ta", "Ta", "Ta", "Ta", "N", "N", "N", "N", "Ta", "Ta", "Ta", "Ta", "Ta", "Ta", "N", "N", "Ta", "Ta", "Ta", "Ta", "Ta", "Ta", "N", "N", "N", "N", "Ta", "Ta", "Ta", "Ta", "Ta", "Ta", "N", "N", "Ta", "Ta", "Ta", "Ta", "Ta", "Ta", "N", "N", "N", "N", "Ta", "Ta", "Ta", "Ta", "Ta", "Ta", "N", "N", "Ti", "Ti", "Ti", "Ti", "Ti", "Ti", "Ti", "Ti", "Ti", "Ti", "Ti", "Ti", "N", "N", "N", "N", "N", "N", "N", "N", "N", "N", "N", "N", "Ti", "Ti", "Ti", "Ti", "Ti", "Ti", "Ti", "Ti", "Ti", "Ti", "Ti", "Ti", "N", "N", "N", "N", "N", "N", "N", "N", "N", "N", "N", "N", "Ti", "Ti", "Ti", "Ti", "Ti", "Ti", "Ti", "Ti", "Ti", "Ti", "Ti", "Ti", "N", "N", "N", "N", "N", "N", "N", "N", "N", "N", "N", "N", "Ti", "Ti", "Ti", "Ti", "Ti", "Ti", "Ti", "Ti", "Ti", "Ti", "Ti", "Ti", "N", "N", "N", "N", "N", "N", "N", "N", "N", "N", "N", "N"], "positions_angstrom": [[-6.977, 5.233, 13.528], [0.71, 5.808, 13.526], [-1.214, 3.378, 13.541], [-3.23, 9.994, 13.646], [2.577, 8.267, 13.646], [-4.976, 7.602, 13.542], [-1.384, 5.531, 13.511], [-3.278, 12.134, 13.491], [0.471, 7.896, 13.493], [-7.116, 7.344, 13.512], [0.362, 10.033, 13.453], [1.38, 2.43, 13.416], [-3.528, 5.249, 13.415], [3.247, 4.747, 13.452], [-0.627, 0.142, 13.366], [-1.685, 7.666, 13.366], [-1.808, 1.632, 12.248], [-3.379, 8.527, 12.246], [-3.316, 2.862, 11.293], [-4.886, 9.759, 11.291], [-1.412, 5.246, 11.339], [-2.969, 12.122, 11.295], [0.538, 7.594, 11.298], [-6.847, 7.424, 11.341], [0.333, 9.718, 11.194], [1.67, 2.513, 11.165], [-3.554, 4.944, 11.166], [3.55, 4.832, 11.195], [-3.752, 7.023, 10.928], [3.379, 6.999, 10.992], [-1.823, 9.455, 10.991], [-0.408, 2.29, 10.929], [-5.703, 4.735, 10.987], [1.45, 4.661, 10.988], [-7.242, 5.869, 9.96], [0.034, 5.944, 9.96], [-0.046, 0.038, 8.975], [-1.471, 7.113, 8.975], [0.46, 9.472, 8.974], [1.884, 2.397, 8.974], [-3.403, 4.754, 8.974], [3.814, 4.754, 8.974], [-3.608, 6.893, 8.788], [3.608, 6.893, 8.788], [-1.678, 9.251, 8.788], [-0.253, 2.177, 8.788], [-1.838, 11.378, 8.619], [-0.414, 4.303, 8.619], [-5.725, 6.631, 8.619], [1.492, 6.631, 8.619], [-2.381, 1.95, 8.574], [-3.805, 9.024, 8.574], [1.892, 10.266, 7.622], [-5.324, 10.266, 7.622], [-5.412, 4.431, 6.736], [1.805, 4.431, 6.736], [-3.42, 6.739, 6.606], [3.796, 6.739, 6.606], [-1.487, 9.098, 6.606], [-0.062, 2.023, 6.606], [-1.685, 11.241, 6.297], [-0.261, 4.166, 6.297], [-5.561, 6.509, 6.298], [1.656, 6.509, 6.298], [1.37, 8.58, 6.499], [-5.846, 8.58, 6.499], [-2.348, 4.039, 6.504], [-3.772, 11.113, 6.504], [-7.742, 6.339, 6.347], [-0.525, 6.339, 6.347], [5.266, 7.505, 5.5], [-1.951, 7.505, 5.5], [-5.716, 13.533, 15.757], [-3.481, 11.898, 15.689], [-1.382, 10.012, 15.756], [-7.98, 15.218, 15.689], [-7.602, 11.182, 15.716], [-5.391, 9.53, 15.71], [-3.315, 7.666, 15.75], [-9.912, 12.836, 15.657], [-3.798, 15.892, 15.75], [-1.527, 14.262, 15.657], [0.551, 12.324, 15.717], [-6.035, 17.558, 15.708], [-3.6, 13.9, 15.691], [-1.466, 12.149, 15.742], [0.603, 10.224, 15.715], [-5.896, 15.537, 15.769], [-5.533, 11.545, 15.715], [-3.382, 9.792, 15.77], [-1.324, 7.866, 15.692], [-7.829, 13.193, 15.743], [-7.461, 9.18, 15.695], [-5.318, 7.402, 15.722], [-3.251, 5.506, 15.694], [-9.728, 10.833, 15.722], [-5.846, 15.59, 17.861], [-3.649, 13.864, 17.88], [-1.486, 12.095, 17.875], [0.64, 10.284, 17.857], [-7.778, 13.225, 17.876], [-5.583, 11.499, 17.858], [-3.422, 9.734, 17.862], [-1.297, 7.922, 17.882], [-9.701, 10.872, 17.866], [-7.508, 9.147, 17.866], [-5.351, 7.37, 17.865], [-3.227, 5.561, 17.867], [-5.712, 13.543, 17.859], [-3.531, 11.803, 17.829], [-1.39, 10.008, 17.859], [-7.894, 15.289, 17.83], [-7.642, 11.186, 17.848], [-5.464, 9.435, 17.842], [-3.322, 7.646, 17.853], [-9.823, 12.931, 17.813], [-3.778, 15.904, 17.853], [-1.601, 14.159, 17.813], [0.541, 12.365, 17.848], [-5.955, 17.65, 17.842], [-5.711, 13.546, 19.995], [-3.551, 11.777, 19.995], [-1.39, 10.008, 19.995], [-7.871, 15.314, 19.995], [-7.642, 11.187, 19.995], [-5.481, 9.419, 19.995], [-3.321, 7.65, 19.995], [-9.802, 12.956, 19.995], [-3.78, 15.904, 19.995], [-1.62, 14.135, 19.995], [0.54, 12.366, 19.995], [-5.94, 17.672, 19.995], [-3.665, 13.84, 19.995], [-1.505, 12.072, 19.995], [0.655, 10.303, 19.995], [-5.826, 15.609, 19.995], [-5.596, 11.482, 19.995], [-3.436, 9.713, 19.995], [-1.276, 7.945, 19.995], [-7.756, 13.251, 19.995], [-7.527, 9.124, 19.995], [-5.367, 7.355, 19.995], [-3.206, 5.586, 19.995], [-9.687, 10.892, 19.995], [-5.826, 15.609, 22.108], [-3.665, 13.84, 22.108], [-1.505, 12.072, 22.108], [0.655, 10.303, 22.108], [-7.756, 13.251, 22.108], [-5.596, 11.482, 22.108], [-3.436, 9.713, 22.108], [-1.276, 7.945, 22.108], [-9.687, 10.892, 22.108], [-7.527, 9.124, 22.108], [-5.367, 7.355, 22.108], [-3.206, 5.586, 22.108], [-5.711, 13.546, 22.108], [-3.551, 11.777, 22.108], [-1.39, 10.008, 22.108], [-7.871, 15.314, 22.108], [-7.642, 11.187, 22.108], [-5.481, 9.419, 22.108], [-3.321, 7.65, 22.108], [-9.802, 12.956, 22.108], [-3.78, 15.904, 22.108], [-1.62, 14.135, 22.108], [0.54, 12.366, 22.108], [-5.94, 17.672, 22.108]]}, "structure_relaxed_by_DFT": {"cell_angstrom": [[5.792, 7.075, 0.0], [-8.641, 7.075, 0.0], [0.0, 0.0, 27.608]], "elements": ["Ta", "Ta", "Ta", "Ta", "Ta", "Ta", "N", "N", "N", "N", "Ta", "Ta", "Ta", "Ta", "Ta", "Ta", "N", "N", "Ta", "Ta", "Ta", "Ta", "Ta", "Ta", "N", "N", "N", "N", "Ta", "Ta", "Ta", "Ta", "Ta", "Ta", "N", "N", "Ta", "Ta", "Ta", "Ta", "Ta", "Ta", "N", "N", "N", "N", "Ta", "Ta", "Ta", "Ta", "Ta", "Ta", "N", "N", "Ta", "Ta", "Ta", "Ta", "Ta", "Ta", "N", "N", "N", "N", "Ta", "Ta", "Ta", "Ta", "Ta", "Ta", "N", "N", "Ti", "Ti", "Ti", "Ti", "Ti", "Ti", "Ti", "Ti", "Ti", "Ti", "Ti", "Ti", "N", "N", "N", "N", "N", "N", "N", "N", "N", "N", "N", "N", "Ti", "Ti", "Ti", "Ti", "Ti", "Ti", "Ti", "Ti", "Ti", "Ti", "Ti", "Ti", "N", "N", "N", "N", "N", "N", "N", "N", "N", "N", "N", "N", "Ti", "Ti", "Ti", "Ti", "Ti", "Ti", "Ti", "Ti", "Ti", "Ti", "Ti", "Ti", "N", "N", "N", "N", "N", "N", "N", "N", "N", "N", "N", "N", "Ti", "Ti", "Ti", "Ti", "Ti", "Ti", "Ti", "Ti", "Ti", "Ti", "Ti", "Ti", "N", "N", "N", "N", "N", "N", "N", "N", "N", "N", "N", "N"], "positions_angstrom": [[-6.969, 5.217, 13.493], [0.728, 5.803, 13.493], [-1.191, 3.387, 13.523], [-3.207, 10.006, 13.61], [2.568, 8.245, 13.61], [-4.978, 7.576, 13.523], [-1.394, 5.51, 13.49], [-3.283, 12.162, 13.469], [0.439, 7.894, 13.469], [-7.1, 7.355, 13.489], [0.363, 10.04, 13.407], [1.382, 2.433, 13.389], [-3.535, 5.241, 13.389], [3.239, 4.738, 13.407], [-0.598, 0.139, 13.31], [-1.677, 7.635, 13.31], [-1.807, 1.624, 12.25], [-3.373, 8.527, 12.25], [-3.311, 2.864, 11.265], [-4.885, 9.756, 11.265], [-1.402, 5.265, 11.318], [-2.978, 12.125, 11.271], [0.535, 7.602, 11.271], [-6.862, 7.411, 11.319], [0.314, 9.716, 11.172], [1.668, 2.515, 11.16], [-3.56, 4.944, 11.16], [3.546, 4.85, 11.172], [-3.753, 7.038, 10.922], [3.363, 7.026, 10.967], [-1.856, 9.467, 10.967], [-0.423, 2.291, 10.922], [-5.698, 4.73, 10.967], [1.455, 4.653, 10.967], [-7.235, 5.864, 9.959], [0.04, 5.935, 9.959], [-0.046, 0.038, 8.975], [-1.471, 7.113, 8.975], [0.46, 9.472, 8.974], [1.884, 2.397, 8.974], [-3.403, 4.754, 8.974], [3.814, 4.754, 8.974], [-3.608, 6.893, 8.788], [3.608, 6.893, 8.788], [-1.678, 9.251, 8.788], [-0.253, 2.177, 8.788], [-1.838, 11.378, 8.619], [-0.414, 4.303, 8.619], [-5.725, 6.631, 8.619], [1.492, 6.631, 8.619], [-2.381, 1.95, 8.574], [-3.805, 9.024, 8.574], [1.892, 10.266, 7.622], [-5.324, 10.266, 7.622], [-5.412, 4.431, 6.736], [1.805, 4.431, 6.736], [-3.42, 6.739, 6.606], [3.796, 6.739, 6.606], [-1.487, 9.098, 6.606], [-0.062, 2.023, 6.606], [-1.685, 11.241, 6.297], [-0.261, 4.166, 6.297], [-5.561, 6.509, 6.298], [1.656, 6.509, 6.298], [1.37, 8.58, 6.499], [-5.846, 8.58, 6.499], [-2.348, 4.039, 6.504], [-3.772, 11.113, 6.504], [-7.742, 6.339, 6.347], [-0.525, 6.339, 6.347], [5.266, 7.505, 5.5], [-1.951, 7.505, 5.5], [-5.714, 13.529, 15.715], [-3.466, 11.909, 15.676], [-1.379, 10.009, 15.715], [-7.989, 15.199, 15.676], [-7.602, 11.177, 15.657], [-5.386, 9.536, 15.652], [-3.311, 7.662, 15.715], [-9.9, 12.824, 15.611], [-3.795, 15.886, 15.715], [-1.515, 14.252, 15.61], [0.554, 12.324, 15.657], [-6.042, 17.55, 15.652], [-3.591, 13.906, 15.633], [-1.459, 12.14, 15.71], [0.599, 10.208, 15.669], [-5.896, 15.527, 15.741], [-5.519, 11.55, 15.669], [-3.374, 9.793, 15.74], [-1.33, 7.852, 15.633], [-7.819, 13.186, 15.71], [-7.456, 9.177, 15.651], [-5.306, 7.401, 15.693], [-3.249, 5.501, 15.651], [-9.725, 10.818, 15.693], [-5.853, 15.579, 17.793], [-3.64, 13.866, 17.814], [-1.473, 12.102, 17.799], [0.64, 10.269, 17.796], [-7.785, 13.208, 17.799], [-5.571, 11.498, 17.796], [-3.417, 9.74, 17.793], [-1.3, 7.909, 17.814], [-9.703, 10.861, 17.793], [-7.498, 9.144, 17.784], [-5.344, 7.371, 17.793], [-3.225, 5.548, 17.784], [-5.711, 13.537, 17.81], [-3.527, 11.802, 17.804], [-1.387, 10.004, 17.81], [-7.896, 15.28, 17.804], [-7.637, 11.179, 17.805], [-5.461, 9.433, 17.788], [-3.32, 7.643, 17.818], [-9.822, 12.924, 17.786], [-3.778, 15.898, 17.818], [-1.597, 14.155, 17.786], [0.545, 12.358, 17.805], [-5.955, 17.644, 17.789], [-5.71, 13.54, 19.946], [-3.55, 11.771, 19.946], [-1.39, 10.002, 19.946], [-7.87, 15.309, 19.946], [-7.641, 11.182, 19.946], [-5.48, 9.413, 19.946], [-3.32, 7.644, 19.946], [-9.801, 12.95, 19.946], [-3.779, 15.898, 19.946], [-1.619, 14.129, 19.946], [0.541, 12.361, 19.946], [-5.94, 17.667, 19.946], [-3.664, 13.835, 19.946], [-1.504, 12.066, 19.946], [0.656, 10.297, 19.946], [-5.825, 15.603, 19.946], [-5.595, 11.476, 19.946], [-3.435, 9.708, 19.946], [-1.275, 7.939, 19.946], [-7.756, 13.245, 19.946], [-7.526, 9.118, 19.946], [-5.366, 7.35, 19.946], [-3.206, 5.581, 19.946], [-9.686, 10.887, 19.946], [-5.825, 15.603, 22.059], [-3.664, 13.835, 22.059], [-1.504, 12.066, 22.059], [0.656, 10.297, 22.059], [-7.756, 13.245, 22.059], [-5.595, 11.476, 22.059], [-3.435, 9.708, 22.059], [-1.275, 7.939, 22.059], [-9.686, 10.887, 22.059], [-7.526, 9.118, 22.059], [-5.366, 7.35, 22.059], [-3.205, 5.581, 22.059], [-5.71, 13.54, 22.059], [-3.55, 11.771, 22.059], [-1.39, 10.002, 22.059], [-7.87, 15.309, 22.059], [-7.641, 11.182, 22.059], [-5.48, 9.413, 22.059], [-3.32, 7.644, 22.059], [-9.801, 12.95, 22.059], [-3.779, 15.898, 22.059], [-1.619, 14.129, 22.059], [0.541, 12.361, 22.059], [-5.94, 17.667, 22.059]]}, "run_times": ["search of a film's placings with PET-MAD (168 atoms): 94 s on 16 vCPUs (Intel Xeon).", "r²SCAN+rVV10 relaxation of a slab, 5 runs (72 to 168 atoms): 70 to 554 s each on 16 vCPUs (AMD EPYC, Intel Xeon)."]}